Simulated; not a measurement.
{"formula": "Ca2PtSn2", "space_group": "C2/m", "property": "optical response and colour of a metal", "method": {"name": "r²SCAN", "program": "dft", "known_error": "In our tests on 21 metals, its reflectance near 633 nm missed the measured one by 4 percentage points in the median, but by 19 to 28 in copper, TiN and AuAl₂, and in an earlier test by 38 in VN."}, "notes": ["The spectrum is that of independent particles, without local fields or spin–orbit coupling. The free electrons' damping isn't calculated, but taken as 0.1 eV. The transitions between bands are smeared by 0.1 eV, and their lifetimes, which would smooth peaks and dips, are left out.", "A reflectance is a flat surface's at normal incidence, and the colour is that of its mirror reflection in daylight. They and ε are means over polarisations. The film is free-standing and has that mean ε, and the sunlight is AM1.5G. The sphere is far smaller than the wavelength, and a value for a range is a mean over photon energy. The dip is the lowest clear local minimum from 390 to 750 nm, and its place is only rough.", "The lowest plasmon is taken as the first energy at which ε₁ rises through zero with an ε₂ under 2, or under 5 if that zero is sharp. The strongest peak of energy loss can lie far higher. Over 8 eV ε₁ often grazes zero, so the plasmon can be many eV wide, and another zero could have counted. Its energy hasn't been tested against measurement."], "structure": {"cell": {"a": 11.127, "b": 4.611, "c": 11.156, "beta": 116.78}, "sites": [["Ca", "4i", 0.0021, 0, 0.3294], ["Ca", "4i", 0.1856, 0, 0.1161], ["Pt", "4i", 0.2789, 0, 0.661], ["Sn", "4i", 0.3439, 0, 0.4448], ["Sn", "4i", 0.4772, 0, 0.1184]], "relaxed_in": "r²SCAN", "starting_structure": "a calculated one from the Open Quantum Materials Database"}, "values": {"unscreened_plasma_energy_of_free_electrons_eV": 3.36, "least_unscreened_plasma_energy_over_polarisations_eV": 2.07, "polarisation_of_plasmon_and_onset": "in the direction in which the crystal conducts best", "lowest_plasmon_eV": 12.56, "interband_onset_eV": null, "reflectance_percent": {"450 nm": 50, "550 nm": 42, "633 nm": 45, "650 nm": 47}, "permittivity_at_633_nm": {"ε1": 0.43, "ε2": 14}, "dip_in_reflectance": {"wavelength_nm": 520, "reflectance_percent": 41}, "interband_ε2": {"0.5 eV": 28, "0.75 eV": 20, "1 eV": 15, "1.25 eV": 14, "1.5 eV": 16, "2 eV": 13, "3 eV": 11, "5 eV": 7.0}, "colour_CIELAB": {"L*": 71, "a*": 5, "b*": -6, "C*": 8}, "sunlight_absorbed_by_an_opaque_piece_percent": 50, "daylight_through_a_10_nm_film_percent": 34, "width_of_hyperbolic_range_eV": 0.14, "absorption_of_a_small_sphere_in_water_um2_per_um3": {"400 to 700 nm": 17, "700 to 1350 nm": 7.5}, "mean_interband_ε2_from_800_to_2500_nm": 18}, "ground_state": {"method": "r²SCAN", "program": "dft", "energy_above_hull_meV_per_atom": 8, "magnetic_order": "none"}, "notes_on_the_results": {"notes": ["The free electrons' plasma energy is 3.36 eV (4.5 along b, 3.1 at 44° from a and 2.1 at 17° from c). The plasmon is given for light polarised in the direction in which the crystal conducts best. That polarisation's ε₁ first rises through zero at 1.44 eV, but with an ε₂ of 9.4 that is too damped to count as a plasmon. The lowest zero that is sharp, or has little loss, is the plasmon at 12.56 eV.", "Up to 8 eV, the mean ε₂ of the transitions between bands has local peaks of 20 at 1.7 eV and 16 at 2.7 eV. For light polarised in the direction in which the crystal conducts best, the ε₂ of the transitions between bands is already over 1 at 0.3 eV, the lowest energy that is looked at, so no onset is given. A clear window, in which it stays under 1 just above the plasmon, is looked for only where the plasmon lies under 5 eV.", "At 633 nm, by axis, ε is −3.3 + 20i at 16° from c, 0.93 + 8.9i along b and 3.7 + 12i at 11° from a. Depending on the polarisation, the reflectance runs from 38 to 57%, a contrast of 19 points.", "The absorption of a small sphere of it in water has no strong, clear peak between 0.5 and 5 eV, but rises to 67 μm² per μm³ by 5 eV. The sphere's plasmon needs ε₁ near −3.5 and a small ε₂.", "From 1.03 eV to 1.17 eV the crystal is hyperbolic: ε₁ is negative for one polarisation and positive for another, and in both larger in size than ε₂. The loss matters least at 1.08 eV, where ε is −14 + 12i along b and 16 + 15i at 6° from c. Its lower end is set by the positive ε₁, and just beyond it ε is 14 + 14i at 7° from c. Its upper end is set by the negative ε₁, and just beyond it ε is −9.5 + 9.5i along b."]}, "run_times": {"this_property": ["r²SCAN single point with independent-particle optics (10 atoms, 288 k-points, 144-point k-mesh for the optics, 169 bands, k·p interpolation between the k-points): 43 s on 16 vCPUs (AMD EPYC)."]}}